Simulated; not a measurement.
{"formula": "YZnInSe3", "space_group": "Cmcm", "property": "orbital make-up of the electronic states", "method": {"name": "r²SCAN+rVV10, with Löwdin's projections of the states", "program": "our DFT code", "known_error": "In our tests on 61 crystals, our DFT code and VASP agreed within 0.05 eV on a centre and 1 point on a share nine times in ten, but another choice of orbitals often changes a share by 10 to 60% of itself, and typically moves a centre by 0.1 eV, or by 0.3 for an early metal's d and 0.7 for a metal's p."}, "notes": ["Our DFT code projects the states on free atoms' orbitals, made orthogonal by Löwdin's method, and our own script averages over energy, so counts and shares are approximate.", "A shell's centre is the mean energy of the middle 80% of its filled states, over all its element's atoms, and its marks are the means around their 10% and 90% points. Its count includes its share of the bonds, so a formally empty shell has one too.", "In our tests against measurement (in arXiv:1505.05245 and arXiv:2007.11150), r²SCAN put the d states of Zn and Cd 1.6 to 3.2 eV too high.", "Energies are from the valence-band top, and states are counted down to −17 eV. A shell may have gaps between its marks, so its centre is a mean and needn't be a level. Weight in a distant band can pull a mark far out, and the centre too.", "The shares of the highest filled and the lowest empty state are means over any states that are degenerate with them. Those within 0.3 eV can differ, since a flatter band nearby can outweigh that state.", "The rest of the states lies in shells that aren't named, such as most elements' outer s, or in no orbital, as between the atoms. Most metals' empty p shells aren't projected on, so their neighbours' counts and shares take in part of that weight.", "The d shell of Y is wide enough to take in part of the neighbours' states, so its weight in the filled states can be too high.", "These states are calculated without spin–orbit coupling, which would split In 5p and Se 4p.", "The remaining notes are on the crystal's structure and ground state.", "The gap in r²SCAN+rVV10 is typically 20 to 30% too narrow, by our tests."], "values": {"filled_shells": {"Y 4d": {"electrons_per_atom": 1.9, "centre_eV": null, "lower_mark_eV": null, "upper_mark_eV": -1.4}, "Zn 3d": {"electrons_per_atom": 10.0, "centre_eV": -7.21, "lower_mark_eV": -7.3, "upper_mark_eV": -7.0}, "In 5s": {"electrons_per_atom": 1.9, "centre_eV": -3.05, "lower_mark_eV": -5.4, "upper_mark_eV": -0.6}, "In 5p": {"electrons_per_atom": 0.9, "centre_eV": null, "lower_mark_eV": null, "upper_mark_eV": -1.9}, "Se 4p": {"electrons_per_atom": 4.8, "centre_eV": -2.68, "lower_mark_eV": -4.9, "upper_mark_eV": -1.2}}, "shares_within_0.3_eV_of_the_valence_band_top_percent": {"Se 4p": 61, "In 5s": 30, "Y 4d": 3, "In 5p": 1, "Zn 3d": 1, "the rest": 5}, "shares_within_0.3_eV_of_the_conduction_band_bottom_percent": {"Y 4d": 49, "In 5p": 25, "Se 4p": 10, "In 5s": 1, "the rest": 14}, "shares_of_the_highest_filled_state_percent": {"Se 4p": 64, "In 5s": 30, "Zn 3d": 1, "the rest": 5}, "shares_of_the_lowest_empty_state_percent": {"Y 4d": 70, "Se 4p": 10, "In 5p": 4, "the rest": 16}}, "structure": {"cell": {"a": 4.067, "b": 14.257, "c": 10.819}, "sites": [["Y", "4a", 0, 0, 0], ["Zn", "4c", 0, 0.4617, 0.25], ["In", "4c", 0, 0.7504, 0.25], ["Se", "4c", 0, 0.0675, 0.25], ["Se", "8f", 0, 0.3673, 0.0628]], "relaxed_in": "r²SCAN+rVV10", "starting_structure": "a calculated one from the Open Quantum Materials Database"}, "ground_state": {"method": "r²SCAN+rVV10", "program": "our DFT code", "energy_above_hull_meV_per_atom": 60, "magnetic_order": "none"}, "notes_on_the_results": {"notes": ["Part of Y 4d lies far down, among the s bands, which pull its lower mark down to −11.7 eV, and can pull its centre too, which comes out at −3.73 eV, so neither is given as a value.", "Part of In 5p lies far down, among the s bands, which pull its lower mark down to −13.0 eV, and can pull its centre too, which comes out at −4.86 eV, so neither is given as a value."]}, "run_times": {"this_property": ["Our DFT code, r²SCAN+rVV10 single point with density of states (12 atoms, 147 k-points, 980-point k-mesh for the density of states): 40 s on 16 vCPUs (AMD EPYC)."]}}